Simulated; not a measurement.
{"step": "TaH3Cp2* → TaH3(cyclo[CCHCHCHCH])(Cp)* + H*", "abbreviations": {"Cp": "cyclopentadienyl, C5H5"}, "face": "ε-TaN(10-11)", "about": "Part of a network of reactions for the thermal atomic layer deposition of TaN on itself. The slab was cut from the crystal at rev-vdW-DF2's lattice (a = 5.210, c = 2.913 Å), and is 9.2 Å thick, with its lowest 58% of atoms held and N outermost. In rev-vdW-DF2 it had the lowest surface energy of 12 endings with the film's own formula, of 4 low-index faces that aren't polar, each in its smallest cell. In rev-vdW-DF2's tests of this slab with Cl, CO and an adatom, a finer k-mesh than the energies' moved an energy of adsorption by up to 0.02 eV (0.7%), a wider cell (where the site was the same) by 0.006 eV (0.3%), and more held layers by 0.03 eV (1.1%), where the percentages are of those energies' mean size. Vibrations are taken on a rigid slab, so by the reduced mass the stretch of a bond to one of its N, other than H's, can be a quarter or more too low. The film is taken to be this form of the crystal, though it may grow in another, or be amorphous.", "method": "Plane-wave PAW DFT in our DFT code. rev-vdW-DF2 made the structures and vibrations, from starts that learned potentials proposed, and r²SCAN+rVV10, optB88-vdW and RPBE are single points on those structures. optB88-vdW is close kin to rev-vdW-DF2, so their agreement shows little, and RPBE has no dispersion, so it binds large fragments too weakly. A star marks what is adsorbed. Each fragment is alone in its cell on a clean face, where a film that grows is crowded and rough. Energies are electronic, with no zero-point energy unless they say so. The slab is Ta84N84, with its lowest 98 atoms held, in a cell of 1.96 nm² by 27.5 Å, with a dipole correction. Its k-mesh is 2×2 shifted for structures and 2×2 shifted for energies, which are extrapolated from a Gaussian smearing of 0.2 eV. Each energy had a search for lower electronic states. rev-vdW-DF2's also tested for a magnet, and the other methods have spin only where it found one. Wavenumbers are with the slab held still, so by the reduced mass the stretch of a bond to one of its atoms is too low, by up to about half where that atom is much the lighter. Reactants and products are each at their lowest found, and apart, from runs that aren't among those timed here. For a metal complex that any cycle doses, a whole silane, H2, O2, O3 and N2O, that is only among the forms in which it lands from the gas. Free molecules and solids were relaxed in rev-vdW-DF2 too, in cells and meshes of their own, and each method has one cutoff for them and the slab. Atoms count as bonded within 1.22 times the sum of their covalent radii plus 0.1 Å, and hollows of different stacking aren't told apart.", "search": "The learned potential PET-MAD began 18 scans and 40 guesses with the bonds half made, and refined the lowest, which it also tried at 24 other places. Another learned potential climbed from 32 copies of the lowest tops. A second search began from a low pose of TaH3Cp2* that DFT had relaxed, and DFT also tried pulling that apart. DFT tried 1 of the lowest paths, and a lower one may exist. Moves between sites and conformers are taken to be faster than the step. One calculator jumped between all these structures, which is the likely cause of any warning on its trajectory's energy.", "known_errors": ["Against 15 barriers of small molecules on Ru, Rh, Ir and NiAl, derived from measurements (three are those of functionals that match molecular beams, one of them RPBE), the mean absolute error was 0.41 eV (46% of the mean size) in rev-vdW-DF2, 0.50 (55%) in r²SCAN+rVV10, 0.35 (39%) in optB88-vdW and 0.16 (18%) in RPBE. On average rev-vdW-DF2 put the 7 from the gas 0.56 eV (77%) too low, the 5 splittings on the surface 0.29 eV (31%) too low and the 3 recombinations 0.28 eV (22%) too high. In rev-vdW-DF2, 29 differences between them of over 0.2 eV (0.87 on average) were 58% off, and 86% had the right sign. So rev-vdW-DF2 missed our pass mark (0.2 eV and 25%, with differences under 50% off and 85% right in sign). RPBE met it. Trends between faces are barely tested. No measured case had a halogen, a precursor or a large ligand, or was on Mo or a silicide.", "In all 26 whole reactions that were checked against tabulated enthalpies (of metal halides, carbonyls and RuO₄), all four methods put the way from the gaseous precursor to the film too far uphill, by a mean 1.6 to 1.9 eV a molecule (47% to 57% of the mean size). Their spread doesn't show this error, and how it's shared among the steps is unknown.", "A random 162 steps were searched again on PET-MAD alone, about three times as hard and from another seed. In rev-vdW-DF2 its top was over 0.1 eV lower (about 14% of a typical barrier) in 24, and that much higher in 11. Only 10 of the lower ones were converged saddles that lead to the products, and those were at most 0.5 eV lower.", "As a test of the program alone, VASP made r²SCAN+rVV10 single points on the same structures for 1099 steps of smaller fragments without spin. Its barriers differed from our DFT code's by a mean 0.004 eV (0.6% of their mean size), and by at most 0.03."], "outcome": "The top is a saddle that was converged on DFT's forces, with a negative curvature along its mode. DFT relaxations from its two sides gave the structures before and after it. Those could stop at 0.05 eV/Å, so either may be a shelf and no true minimum.", "top_above_the_reactants_eV": {"rev-vdW-DF2": 0.82, "r²SCAN+rVV10": 0.9, "optB88-vdW": 0.84, "RPBE": 0.94, "range": "0.12 eV, 14% of their mean size (0.08 eV without RPBE)"}, "top_above_the_free_molecule_eV": {"rev-vdW-DF2": -2.68, "r²SCAN+rVV10": -2.98, "optB88-vdW": -2.75, "RPBE": -0.46, "range": "2.52 eV, 114% of their mean size (0.30 eV without RPBE)", "signs": "agree"}, "reaction_energy_eV": {"rev-vdW-DF2": -2.6, "r²SCAN+rVV10": -2.73, "optB88-vdW": -2.46, "RPBE": -1.99, "range": "0.74 eV, 30% of their mean size (0.27 eV without RPBE)", "signs": "agree"}, "rates": {"about": "By transition-state theory, at kT/h over the highest in free energy of the top and the two sides, with no tunnelling, diffusion or count of equivalent paths. Where two fragments meet, a constant is per site, and is to be multiplied by both coverages. The adsorbate's atoms vibrate harmonically on a rigid slab, with imaginary modes and those under 50 cm⁻¹ raised to that, which understates the entropy of what is loosely bound.", "°C": [200, 300, 400], "forward": {"rev-vdW-DF2_zero_point_change_to_the_top_eV": -0.18, "rev-vdW-DF2_prefactor_over_the_top_at_300_°C_per_s": "8.6e+12", "log10_rate_constant_per_s": {"rev-vdW-DF2": [6.0, 7.3, 8.2], "r²SCAN+rVV10": [5.1, 6.6, 7.6], "optB88-vdW": [5.8, 7.1, 8.0], "RPBE": [4.8, 6.3, 7.3], "range": [1.2, 1.0, 0.9], "range_without_RPBE": [0.9, 0.7, 0.6]}}, "backward": {"rev-vdW-DF2_zero_point_change_to_the_top_eV": -0.12, "rev-vdW-DF2_prefactor_over_the_top_at_300_°C_per_s": "7.5e+13", "log10_rate_constant_per_s": {"rev-vdW-DF2": [-21.4, -15.1, -10.7], "r²SCAN+rVV10": [-23.7, -17.0, -12.3], "optB88-vdW": [-20.1, -14.1, -9.8], "RPBE": [-16.2, -10.8, -7.0], "range": [7.5, 6.2, 5.3], "range_without_RPBE": [3.6, 2.9, 2.5]}}, "from_the_gas": {"about": "Of an ideal gas that is trapped at every collision, and then either leaves or takes this step, on 15 sites a nm².", "collisions_per_site_and_s_at_10_Pa": [4600.0, 4100.0, 3800.0], "log10_chance_per_collision": {"rev-vdW-DF2": [0.0, 0.0, 0.0], "r²SCAN+rVV10": [0.0, 0.0, 0.0], "optB88-vdW": [0.0, 0.0, 0.0], "RPBE": [0.0, -0.2, -0.6], "range": [0.0, 0.2, 0.6], "range_without_RPBE": [0.0, 0.0, 0.0]}}}, "in_rev-vdW-DF2": {"apart": {"TaH3Cp2*": "Ta to 1 N and 2 Ta; C to 1 Ta (×3); C to 2 Ta; H to 2 Ta; H to 1 Ta", "TaH3(cyclo[CCHCHCHCH])(Cp)*": "Ta to 2 N and 4 Ta; C to 2 Ta; C to 1 Ta (×3); C to 3 Ta; H to 1 Ta (×3); H to 2 Ta", "H*": "H to 2 Ta"}, "along_the_path": {"before": {"eV_against_the_top_on_the_structures_mesh": -0.54, "parting_C4–H5_Å": 1.14, "bonded": "Ta to 1 N and 2 Ta; C to 2 Ta; H to 1 Ta (×2); C to 1 Ta; H to 2 Ta (×2)"}, "top": {"eV_against_the_top_on_the_structures_mesh": 0.0, "parting_C4–H5_Å": 1.47, "bonded": "Ta to 1 N and 2 Ta; C to 2 Ta; H to 1 Ta (×2); C to 1 Ta; H to 2 Ta (×2)"}, "after": {"eV_against_the_top_on_the_structures_mesh": -1.04, "parting_C4–H5_Å": 2.46, "bonded": "Ta to 1 N and 2 Ta; C to 2 Ta; H to 2 Ta (×3); C to 1 Ta; H to 1 Ta"}}, "at_the_top": {"bonds_to_the_slab_Å": {"Ta1–N(s)": [2.07], "Ta1–Ta(s)": [3.04, 3.1], "C4–Ta(s)": [2.28, 2.56], "H5–Ta(s)": [1.88], "C6–Ta(s)": [2.43], "H22–Ta(s)": [2.07], "H23–Ta(s)": [1.95, 2.22], "H24–Ta(s)": [2.1, 2.18]}, "own_bonds_Å": {"Ta1–C2": 2.4, "C2–C4": 1.53, "C4–C6": 1.47, "C6–C8": 1.39, "Ta1–C10": 2.34, "C2–C10": 1.47, "C8–C10": 1.43, "Ta1–C12": 2.41, "Ta1–C14": 2.46, "C12–C14": 1.43, "Ta1–C16": 2.48, "C14–C16": 1.41, "Ta1–C18": 2.45, "C16–C18": 1.43, "Ta1–C20": 2.4, "C12–C20": 1.42, "C18–C20": 1.43, "Ta1–H22": 1.91, "Ta1–H23": 2.02, "Ta1–H24": 1.95}, "bader_charge_e": -1.19, "bader_charges_e": {"Ta1": 1.87, "C2": -0.23, "C4": -0.45, "C6": -0.21, "C8": -0.03, "C10": -0.23, "C12": -0.14, "C14": -0.12, "C16": -0.14, "C18": -0.18, "C20": -0.14}, "work_function_eV": {"clean": 4.27, "with_it": 3.76}, "d_band_centre_of_the_bonded_atoms_when_clean_eV": 0.89, "largest_move_of_a_slab_atom_Å": 0.18, "wavenumbers_cm-1": "1132i 47 65 67 115 128 134 169 202 217 248 270 289 294 307 333 486 567 583 589 602 665 669 729 734 778 788 798 800 813 815 827 832 842 876 892 900 931 944 958 970 1000 1009 1047 1051 1055 1062 1069 1084 1114 1201 1250 1271 1296 1324 1342 1346 1359 1372 1415 1426 1426 1640 2995 3056 3059 3081 3115 3125 3141 3148 3159", "structure_Å": "Ta1 0.00 0.00 1.69; C2 1.68 1.66 2.13; H3 1.21 2.53 2.58; C4 2.85 1.87 1.15; H5 3.95 2.80 0.90; C6 3.76 0.77 1.49; H7 4.83 0.80 1.27; C8 3.21 -0.10 2.42; H9 3.68 -1.01 2.80; C10 1.97 0.44 2.89; H11 1.71 0.26 3.93; C12 -0.76 -0.65 3.89; H13 -0.11 -1.29 4.49; C14 -0.77 0.77 3.89; H15 -0.13 1.42 4.49; C16 -1.75 1.21 2.97; H17 -1.99 2.25 2.74; C18 -2.35 0.06 2.39; H19 -3.20 0.03 1.71; C20 -1.73 -1.10 2.95; H21 -1.98 -2.13 2.72; H22 0.58 -1.82 1.57; H23 -0.96 1.24 0.41; H24 -0.97 -1.02 0.35; Ta(s) -0.13 0.79 -1.30; Ta(s) 0.70 -2.00 -0.49; N(s) 1.21 -0.09 0.02; Ta(s) 3.08 0.21 -0.78; Ta(s) 2.84 3.48 -0.46; Ta(s) -2.88 1.76 -0.57; Ta(s) -2.63 -1.73 -0.88"}}, "notes": ["Whatever has over nine atoms other than H is in a wider cell than the rest. Each energy is taken against its own cell's clean slab."], "doubts": ["Some of these results are doubtful; see the notes after them."], "notes_on_the_results": {"doubts": ["TaH3Cp2* has a ring that lies on the slab, and holds its Ta by only one carbon, so it's well on the way to splitting.", "TaH3(cyclo[CCHCHCHCH])(Cp)* has a ring that lies on the slab, and holds its Ta by only one carbon, so it's well on the way to splitting.", "On PET-MAD the molecule broke as it landed in 28 of 112 tries, so it probably also has a faster way to split than this one."]}, "run_times": ["a search for a fragment's poses with the learned potential PET-MAD (192 atoms): 3,601 s on 16 vCPUs (Intel Xeon).", "a search for a step's saddles with the learned potential PET-MAD, 2 runs (192 atoms): 1,396 to 4,695 s each on 16 vCPUs (Intel Xeon).", "rev-vdW-DF2 search for a saddle and its ends in our DFT code, with the learned potential PET-MAD choosing the steps, 3 runs (192 atoms): 3,360 to 24,681 s each on 16 vCPUs (AMD EPYC, Intel Xeon).", "rev-vdW-DF2 relaxation of a slab in our DFT code (168 atoms): 202 s on 16 vCPUs (Intel Xeon).", "a run of our DFT code that needed more memory, 2 runs (168 to 192 atoms): 312 to 1,336 s each on 16 vCPUs (AMD EPYC, Intel Xeon).", "rev-vdW-DF2 single point on a slab in our DFT code, with a search for lower electronic states, 2 runs (168 to 192 atoms): 890 to 3,288 s each on 32 vCPUs (AMD EPYC, Intel Xeon).", "r²SCAN+rVV10 single point on a slab in our DFT code, with a search for lower electronic states, 2 runs (168 to 192 atoms): 584 to 1,000 s each on 16 vCPUs (AMD EPYC, Intel Xeon).", "optB88-vdW single point on a slab in our DFT code, with a search for lower electronic states, 2 runs (168 to 192 atoms): 390 to 496 s each on 16 vCPUs (AMD EPYC, Intel Xeon).", "RPBE single point on a slab in our DFT code, with a search for lower electronic states, 2 runs (168 to 192 atoms): 431 to 477 s each on 16 vCPUs (Intel Xeon).", "rev-vdW-DF2 single point on a slab in our DFT code, with a search for lower electronic states (168 atoms): 192 s on 16 vCPUs (AMD EPYC).", "searches for saddles and their ends with a learned potential, and not DFT (192 atoms): 33 s on one shared H100.", "rev-vdW-DF2 force constants of an adsorbate by finite differences in our DFT code, 4 runs (192 atoms): 3,848 to 6,060 s each on 16 vCPUs (AMD EPYC, Intel Xeon)."]}